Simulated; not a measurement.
{"formula": "CaPd4InSn2", "space_group": "R-3m", "property": "relaxed structure and formation energy", "method": {"name": "r²SCAN", "program": "dft", "known_error": "On alloys and other crystals with few anions or none in our tests, it missed measured formation enthalpies by 0.05 eV per atom and volumes by 1.5% on average. Its competing phases and elements may have used any of our builds. Put on one zero, their energies agreed within 0.13 meV per atom in nine of ten, but about one magnetic run in fifty ended in another state."}, "notes": ["A learned potential took the relaxation's first steps, and DFT finished it. No distortion of lower symmetry was looked for, except any that an order of spins or orbitals brings, so the crystal may be unstable against one.", "The values with spin–orbit coupling rest on a further run, with no atom moved. All the others leave it out.", "The hull is built from a list of measured and predicted phases of these elements, in the same method. Most of those were relaxed by a learned potential and then loosely by DFT, which in a few left the potential's cell as it was.", "In our tests the cohesive energies of 22 transition metals missed by 0.4 eV per atom on average, and a compound carries its elements' errors in proportion.", "The states at the Fermi level are averaged over about 0.1 eV.", "A label such as Pd1 counts that element's sites, in the structure's order.", "Our list of phases has no other structure of this formula, so none was compared.", "r²SCAN puts grey tin, the reference for Sn, about 0.1 eV per atom too far below white tin, the metal (against the real difference in Mehl et al., arXiv:2010.07168). So a metal's formation energy can be about 0.1 eV too high for each Sn atom, as our fit to measured intermetallics also finds, with a wide scatter. That changes its energy above the hull only where elemental Sn is a competing phase."], "values": {"formation_energy_eV_per_atom": -0.6, "energy_above_hull_meV_per_atom": 69, "cohesive_energy_eV_per_atom": 4.03, "band_gap_eV": 0.0, "states_at_fermi_level_per_eV_per_atom": 0.33, "unenhanced_sommerfeld_coefficient_mJ_per_K2_per_mol_of_atoms": 0.78, "density_g_per_cm3": 9.11, "volume_Å3_per_atom": 18.64, "magnetic_order": "none", "formation_energy_with_spin_orbit_eV_per_atom": -0.593, "band_gap_with_spin_orbit_eV": 0.0, "states_at_fermi_level_with_spin_orbit_per_eV_per_atom": 0.33, "dimensions_of_bonding": 3, "is_polar": false, "nearest_neighbours_Å": {"Pd–In": 2.66, "Pd–Sn": 2.77, "Ca–Pd": 2.99}, "neighbours": {"Ca": "8 Pd (6 at 2.99 and 2 at 3.09 Å) and 6 Sn at 3.30 Å", "Pd1": "3 In at 2.83 Å, 4 Sn (1 at 2.87 and 3 at 2.95 Å), 1 Ca at 3.09 Å and 6 Pd (3 at 3.18 and 3 at 3.25 Å)", "Pd2": "1 In at 2.66 Å, 4 Sn (3 at 2.77 and 1 at 3.18 Å), 3 Ca at 2.99 Å and 3 Pd at 3.25 Å", "In": "8 Pd (2 at 2.66 and 6 at 2.83 Å) [cube]", "Sn": "8 Pd at 2.77 to 3.18 Å and 3 Ca at 3.30 Å"}, "shortest_distances_of_other_pairs_Å": {"In–Sn": 3.38}, "lowest_mixture_of_other_formulas": [{"formula": "CaPd3Sn2", "space_group": "Pnma", "share_of_atoms": 0.75, "formation_energy_eV_per_atom": -0.701, "structure_is_by_analogy": true}, {"formula": "Pd13In9", "space_group": "P-3m1", "share_of_atoms": 0.131, "formation_energy_eV_per_atom": -0.588, "structure_is_by_analogy": true}, {"formula": "Pd2In3", "space_group": "P-3m1", "share_of_atoms": 0.119, "formation_energy_eV_per_atom": -0.556, "structure_is_from": "the Materials Project"}], "energy_above_that_mixture_meV_per_atom": 69}, "structure": {"cell": {"a": 4.677, "c": 23.615}, "sites": [["Ca", "3a", 0, 0, 0], ["Pd", "6c", 0, 0, 0.131], ["Pd", "6c", 0, 0, 0.3874], ["In", "3b", 0, 0, 0.5], ["Sn", "6c", 0, 0, 0.2527]], "relaxed_in": "r²SCAN", "before_relaxation": {"source": "a calculated one from the Alexandria database", "space_group": "R-3m", "cell": {"a": 4.717, "c": 23.754}, "sites": [["Ca", "3a", 0, 0, 0], ["Pd", "6c", 0, 0, 0.1301], ["Pd", "6c", 0, 0, 0.3865], ["In", "3b", 0, 0, 0.5], ["Sn", "6c", 0, 0, 0.2532]]}}, "notes_on_the_results": {"notes": ["The formation energy is relative to fcc Ca, fcc Pd (ferromagnetic in r²SCAN, unlike the real metal; the moments lower that metal by about 10 meV per Pd atom), tetragonal In and grey Sn.", "No lower state came from starting with parallel spins."]}, "run_times": {"relaxation_and_ground_state": ["The learned potential PET-MAD, first guess at the structure, which DFT may not use (8 atoms): 12 s on 4 vCPUs (AMD EPYC).", "r²SCAN single point, 5 runs (8 atoms): from 7 s (64 k-points, spin-polarised) to 21 s (784 k-points) on 4 vCPUs (AMD EPYC), summing to 65 s.", "r²SCAN relaxation (8 atoms, 256 k-points, 6 steps): 24 s on 4 vCPUs (AMD EPYC).", "r²SCAN relaxation (8 atoms, 784 k-points, 5 steps): 12 s on 16 vCPUs (AMD EPYC).", "r²SCAN single point with band energies (8 atoms, 338 k-points, bands at 154 k-points): 9 s on 16 vCPUs (AMD EPYC).", "r²SCAN single point with density of states (8 atoms, 108 k-points, 864-point k-mesh for the density of states): 19 s on 4 vCPUs (AMD EPYC).", "r²SCAN+SOC single point with density of states (8 atoms, 108 k-points, 864-point k-mesh for the density of states): 19 s on 16 vCPUs (AMD EPYC).", "Together these used 19 vCPU-minutes."]}}